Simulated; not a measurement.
{"material": "amorphous Hf₀.₇Sc₀.₃O₁.₈₅ on 4H-SiC", "family": "amorphous insulators on GaN and silicon carbide", "design": {"channel": "4H-SiC", "host": "Hf", "guest": "Sc", "share": 0.3, "nitrogen": 0}, "what": "one periodic stack of amorphous Hf₀.₇Sc₀.₃O₁.₈₅ and 4H-SiC(0001), with two interfaces", "formula": "Hf23Sc10C120H24O73Si120", "method": "Quenched from the melt with the learned potential PET-MAD, and partly relaxed in r²SCAN with the channel's inner planes held. The barriers use this stack's line-up, HSE06 edges for the channel, and dielectric-dependent PBE0 edges for the vibrating glass. The channel is two mirrored halves, whose backs are capped with hydrogen and face each other across a gap.", "check_against_measurements": {"summary": "Barriers for holes were compared with 18 photoemission values from three groups, mostly of simple oxides on GaN. A change of insulator within one group's values was 0.63 eV off, against 1.03 eV for predicting no change, but among the metal oxides alone it was hardly better than predicting no change. Barriers for electrons failed the same check (1.6 eV off, no better than no change), and oxynitrides, the interface's own dipole and the other properties are unchecked.", "properties": {"barrier for holes": {"bar": "missed, with an error in a change of 0.63 eV, where 0.5 was allowed and predicting no change gives 1.03", "least_change_taken_as_resolved": "0.65 eV"}}, "failed": {"barrier for electrons": "an error in a change of 1.63 eV, against a bar of 0.50 and 1.60 for predicting no change"}}, "known_limit": "Against 12 measured cases on GaN and SiC, ten of this method's conduction edges were within about 0.8 eV, as often high as low. MgO's was about 3 eV too low, and that of an oxide of Al and Ti 1.5 eV too high. So a change in the barrier for electrons between insulators was no better than predicting none.", "caveats": ["By our own rule, a cell is partly crystallised if its cations' strongest Bragg peak is over half a perfect crystal's. Glassy ones have 0.15 to 0.4 of it, and some lie between.", "The hybrid's gaps of these glasses can miss those of real films by about 2 eV either way. Silica's is 9.9 eV against a measured 8.9 (Afanas'ev and Stesmans, 2000), and MgO's barriers on GaN are 2.3 eV for holes and 0.1 for electrons, against a measured 1.2 and 2.8 (Supardan and colleagues, 2019)."], "against_photoemission": "This very pair wasn't compared. In the check's HfO₂ on 4H-SiC, the insulator's conduction edge over the channel's valence edge is 0.23 eV above one group's measured value, and the barrier for holes is 0.57 eV above one group's measured value. This design may miss by another amount.", "quench_ps": 13.8, "partly_crystallised": false, "strongest_bragg_peak_of_the_cations": 0.316, "barriers_ev": {"electrons": 0.853, "holes": 2.215}, "r2scan_gap_at_one_k_point_ev": 2.636, "largest_force_left_ev_angstrom": 0.061, "structure_from_learned_potential": {"lattice_angstrom": [[9.228, 5.328, 0.0], [-9.228, 5.328, 0.0], [0.0, 0.0, 43.744]], "sites_fractional": [["Si", 0.003, 0.5065, 0.6269], ["Si", 0.1689, 0.8408, 0.6264], ["Si", 0.0016, 0.0048, 0.6269], ["Si", 0.165, 0.335, 0.624], ["Si", 0.3364, 0.6745, 0.6247], ["Si", 0.3368, 0.1725, 0.6272], ["Si", 0.4939, 0.5044, 0.6256], ["Si", 0.6676, 0.8371, 0.6278], ["Si", 0.5016, 0.0031, 0.6274], ["Si", 0.6678, 0.343, 0.6273], ["Si", 0.8357, 0.6752, 0.6268], ["Si", 0.836, 0.1723, 0.6273], ["C", 0.1686, 0.673, 0.6122], ["C", 0.3371, 0.0063, 0.6123], ["C", 0.1684, 0.1689, 0.612], ["C", 0.3305, 0.5042, 0.6109], ["C", 0.5041, 0.8387, 0.6118], ["C", 0.5003, 0.3392, 0.6125], ["C", 0.6656, 0.67, 0.613], ["C", 0.8341, 0.0031, 0.613], ["C", 0.6681, 0.1735, 0.614], ["C", 0.8351, 0.5064, 0.6128], ["C", 0.0012, 0.8392, 0.612], ["C", 0.9997, 0.3379, 0.6116], ["Si", 0.1668, 0.6677, 0.569], ["Si", 0.3341, 0.0012, 0.5692], ["Si", 0.1668, 0.1662, 0.5688], ["Si", 0.3328, 0.5007, 0.5682], ["Si", 0.5011, 0.8344, 0.5688], ["Si", 0.5001, 0.3341, 0.5691], ["Si", 0.6665, 0.6674, 0.5692], ["Si", 0.8332, 0.0001, 0.5694], ["Si", 0.6669, 0.168, 0.5698], ["Si", 0.8335, 0.501, 0.5693], ["Si", 0.0001, 0.8344, 0.569], ["Si", 0.9994, 0.334, 0.5687], ["C", 0.1667, 0.5, 0.5546], ["C", 0.3333, 0.8333, 0.5546], ["C", 0.1667, 1.0, 0.5546], ["C", 0.3333, 0.3333, 0.5546], ["C", 0.5, 0.6667, 0.5546], ["C", 0.5, 0.1667, 0.5546], ["C", 0.6667, 0.5, 0.5546], ["C", 0.8333, 0.8333, 0.5546], ["C", 0.6667, 1.0, 0.5546], ["C", 0.8333, 0.3333, 0.5546], ["C", 0.0, 0.6667, 0.5546], ["C", 0.0, 0.1667, 0.5546], ["Si", 0.1667, 0.5, 0.5113], ["Si", 0.3333, 0.8333, 0.5113], ["Si", 0.1667, 1.0, 0.5113], ["Si", 0.3333, 0.3333, 0.5113], ["Si", 0.5, 0.6667, 0.5113], ["Si", 0.5, 0.1667, 0.5113], ["Si", 0.6667, 0.5, 0.5113], ["Si", 0.8333, 0.8333, 0.5113], ["Si", 0.6667, 1.0, 0.5113], ["Si", 0.8333, 0.3333, 0.5113], ["Si", 0.0, 0.6667, 0.5113], ["Si", 0.0, 0.1667, 0.5113], ["C", 0.1667, 0.6667, 0.4969], ["C", 0.3333, 0.0, 0.4969], ["C", 0.1667, 0.1667, 0.4969], ["C", 0.3333, 0.5, 0.4969], ["C", 0.5, 0.8333, 0.4969], ["C", 0.5, 0.3333, 0.4969], ["C", 0.6667, 0.6667, 0.4969], ["C", 0.8333, 0.0, 0.4969], ["C", 0.6667, 0.1667, 0.4969], ["C", 0.8333, 0.5, 0.4969], ["C", 0.0, 0.8333, 0.4969], ["C", 0.0, 0.3333, 0.4969], ["Si", 0.1667, 0.6667, 0.4538], ["Si", 0.3333, 0.0, 0.4538], ["Si", 0.1667, 0.1667, 0.4538], ["Si", 0.3333, 0.5, 0.4538], ["Si", 0.5, 0.8333, 0.4538], ["Si", 0.5, 0.3333, 0.4538], ["Si", 0.6667, 0.6667, 0.4538], ["Si", 0.8333, 0.0, 0.4538], ["Si", 0.6667, 0.1667, 0.4538], ["Si", 0.8333, 0.5, 0.4538], ["Si", 0.0, 0.8333, 0.4538], ["Si", 0.0, 0.3333, 0.4538], ["C", 1.0, 0.5, 0.4395], ["C", 0.1667, 0.8333, 0.4395], ["C", 0.0, 0.0, 0.4395], ["C", 0.1667, 0.3333, 0.4395], ["C", 0.3333, 0.6667, 0.4395], ["C", 0.3333, 0.1667, 0.4395], ["C", 0.5, 0.5, 0.4395], ["C", 0.6667, 0.8333, 0.4395], ["C", 0.5, 1.0, 0.4395], ["C", 0.6667, 0.3333, 0.4395], ["C", 0.8333, 0.6667, 0.4395], ["C", 0.8333, 0.1667, 0.4395], ["Si", 1.0, 0.5, 0.3962], ["Si", 0.1667, 0.8333, 0.3962], ["Si", 0.0, 0.0, 0.3962], ["Si", 0.1667, 0.3333, 0.3962], ["Si", 0.3333, 0.6667, 0.3962], ["Si", 0.3333, 0.1667, 0.3962], ["Si", 0.5, 0.5, 0.3962], ["Si", 0.6667, 0.8333, 0.3962], ["Si", 0.5, 1.0, 0.3962], ["Si", 0.6667, 0.3333, 0.3962], ["Si", 0.8333, 0.6667, 0.3962], ["Si", 0.8333, 0.1667, 0.3962], ["C", 0.1667, 0.6667, 0.3818], ["C", 0.3333, 0.0, 0.3818], ["C", 0.1667, 0.1667, 0.3818], ["C", 0.3333, 0.5, 0.3818], ["C", 0.5, 0.8333, 0.3818], ["C", 0.5, 0.3333, 0.3818], ["C", 0.6667, 0.6667, 0.3818], ["C", 0.8333, 0.0, 0.3818], ["C", 0.6667, 0.1667, 0.3818], ["C", 0.8333, 0.5, 0.3818], ["C", 0.0, 0.8333, 0.3818], ["C", 0.0, 0.3333, 0.3818], ["H", 0.1667, 0.6667, 0.3574], ["H", 0.3333, 0.0, 0.3574], ["H", 0.1667, 0.1667, 0.3574], ["H", 0.3333, 0.5, 0.3574], ["H", 0.5, 0.8333, 0.3574], ["H", 0.5, 0.3333, 0.3574], ["H", 0.6667, 0.6667, 0.3574], ["H", 0.8333, 0.0, 0.3574], ["H", 0.6667, 0.1667, 0.3574], ["H", 0.8333, 0.5, 0.3574], ["H", 0.0, 0.8333, 0.3574], ["H", 0.0, 0.3333, 0.3574], ["Si", 0.9989, 0.502, 0.0011], ["Si", 0.1647, 0.8335, 0.9979], ["Si", 0.9944, 0.0008, 0.9971], ["Si", 0.1672, 0.3297, 0.0017], ["Si", 0.3308, 0.6623, 0.9977], ["Si", 0.3338, 0.1665, 0.0016], ["Si", 0.5008, 0.4933, 0.9972], ["Si", 0.6673, 0.8386, 0.9978], ["Si", 0.4964, 0.9967, 0.9997], ["Si", 0.666, 0.3296, 0.0018], ["Si", 0.8303, 0.6617, 0.9968], ["Si", 0.8323, 0.1695, 0.0019], ["C", 0.1679, 0.6684, 0.0135], ["C", 0.3307, 0.9975, 0.0141], ["C", 0.1633, 0.1621, 0.0143], ["C", 0.3355, 0.4986, 0.0131], ["C", 0.4976, 0.8296, 0.013], ["C", 0.5001, 0.3326, 0.0152], ["C", 0.6654, 0.6667, 0.0109], ["C", 0.8317, 0.0002, 0.0144], ["C", 0.6628, 0.1621, 0.0153], ["C", 0.8325, 0.5001, 0.0147], ["C", 0.9964, 0.8323, 0.0116], ["C", 0.002, 0.3358, 0.0148], ["Si", 0.1675, 0.6676, 0.0571], ["Si", 0.3326, 0.9992, 0.0574], ["Si", 0.1654, 0.1651, 0.0576], ["Si", 0.3346, 0.5004, 0.057], ["Si", 0.4996, 0.8324, 0.0569], ["Si", 0.5, 0.3337, 0.0579], ["Si", 0.6665, 0.6667, 0.0561], ["Si", 0.8329, 0.9993, 0.0573], ["Si", 0.6655, 0.1654, 0.058], ["Si", 0.8334, 0.5007, 0.0576], ["Si", 0.9992, 0.8331, 0.0562], ["Si", 0.0006, 0.3341, 0.0579], ["C", 0.1667, 0.5, 0.0718], ["C", 0.3333, 0.8333, 0.0718], ["C", 0.1667, 1.0, 0.0718], ["C", 0.3333, 0.3333, 0.0718], ["C", 0.5, 0.6667, 0.0718], ["C", 0.5, 0.1667, 0.0718], ["C", 0.6667, 0.5, 0.0718], ["C", 0.8333, 0.8333, 0.0718], ["C", 0.6667, 1.0, 0.0718], ["C", 0.8333, 0.3333, 0.0718], ["C", 0.0, 0.6667, 0.0718], ["C", 0.0, 0.1667, 0.0718], ["Si", 0.1667, 0.5, 0.1151], ["Si", 0.3333, 0.8333, 0.1151], ["Si", 0.1667, 1.0, 0.1151], ["Si", 0.3333, 0.3333, 0.1151], ["Si", 0.5, 0.6667, 0.1151], ["Si", 0.5, 0.1667, 0.1151], ["Si", 0.6667, 0.5, 0.1151], ["Si", 0.8333, 0.8333, 0.1151], ["Si", 0.6667, 1.0, 0.1151], ["Si", 0.8333, 0.3333, 0.1151], ["Si", 0.0, 0.6667, 0.1151], ["Si", 0.0, 0.1667, 0.1151], ["C", 0.1667, 0.6667, 0.1295], ["C", 0.3333, 0.0, 0.1295], ["C", 0.1667, 0.1667, 0.1295], ["C", 0.3333, 0.5, 0.1295], ["C", 0.5, 0.8333, 0.1295], ["C", 0.5, 0.3333, 0.1295], ["C", 0.6667, 0.6667, 0.1295], ["C", 0.8333, 0.0, 0.1295], ["C", 0.6667, 0.1667, 0.1295], ["C", 0.8333, 0.5, 0.1295], ["C", 0.0, 0.8333, 0.1295], ["C", 0.0, 0.3333, 0.1295], ["Si", 0.1667, 0.6667, 0.1727], ["Si", 0.3333, 0.0, 0.1727], ["Si", 0.1667, 0.1667, 0.1727], ["Si", 0.3333, 0.5, 0.1727], ["Si", 0.5, 0.8333, 0.1727], ["Si", 0.5, 0.3333, 0.1727], ["Si", 0.6667, 0.6667, 0.1727], ["Si", 0.8333, 0.0, 0.1727], ["Si", 0.6667, 0.1667, 0.1727], ["Si", 0.8333, 0.5, 0.1727], ["Si", 0.0, 0.8333, 0.1727], ["Si", 0.0, 0.3333, 0.1727], ["C", 1.0, 0.5, 0.1869], ["C", 0.1667, 0.8333, 0.1869], ["C", 0.0, 0.0, 0.1869], ["C", 0.1667, 0.3333, 0.1869], ["C", 0.3333, 0.6667, 0.1869], ["C", 0.3333, 0.1667, 0.1869], ["C", 0.5, 0.5, 0.1869], ["C", 0.6667, 0.8333, 0.1869], ["C", 0.5, 1.0, 0.1869], ["C", 0.6667, 0.3333, 0.1869], ["C", 0.8333, 0.6667, 0.1869], ["C", 0.8333, 0.1667, 0.1869], ["Si", 1.0, 0.5, 0.2302], ["Si", 0.1667, 0.8333, 0.2302], ["Si", 0.0, 0.0, 0.2302], ["Si", 0.1667, 0.3333, 0.2302], ["Si", 0.3333, 0.6667, 0.2302], ["Si", 0.3333, 0.1667, 0.2302], ["Si", 0.5, 0.5, 0.2302], ["Si", 0.6667, 0.8333, 0.2302], ["Si", 0.5, 1.0, 0.2302], ["Si", 0.6667, 0.3333, 0.2302], ["Si", 0.8333, 0.6667, 0.2302], ["Si", 0.8333, 0.1667, 0.2302], ["C", 0.1667, 0.6667, 0.2447], ["C", 0.3333, 0.0, 0.2447], ["C", 0.1667, 0.1667, 0.2447], ["C", 0.3333, 0.5, 0.2447], ["C", 0.5, 0.8333, 0.2447], ["C", 0.5, 0.3333, 0.2447], ["C", 0.6667, 0.6667, 0.2447], ["C", 0.8333, 0.0, 0.2447], ["C", 0.6667, 0.1667, 0.2447], ["C", 0.8333, 0.5, 0.2447], ["C", 0.0, 0.8333, 0.2447], ["C", 0.0, 0.3333, 0.2447], ["H", 0.1667, 0.6667, 0.2691], ["H", 0.3333, 0.0, 0.2691], ["H", 0.1667, 0.1667, 0.2691], ["H", 0.3333, 0.5, 0.2691], ["H", 0.5, 0.8333, 0.2691], ["H", 0.5, 0.3333, 0.2691], ["H", 0.6667, 0.6667, 0.2691], ["H", 0.8333, 0.0, 0.2691], ["H", 0.6667, 0.1667, 0.2691], ["H", 0.8333, 0.5, 0.2691], ["H", 0.0, 0.8333, 0.2691], ["H", 0.0, 0.3333, 0.2691], ["O", 0.0317, 0.8176, 0.7956], ["Hf", 0.5062, 0.8485, 0.6955], ["O", 0.8043, 0.8324, 0.7729], ["O", 0.0664, 0.8014, 0.8934], ["O", 0.6616, 0.9949, 0.9046], ["O", 0.7544, 0.5563, 0.8081], ["O", 0.2081, 0.417, 0.7721], ["Hf", 0.7956, 0.7879, 0.7018], ["O", 0.5021, 0.9848, 0.6642], ["O", 0.9492, 0.275, 0.9112], ["O", 0.4576, 0.2518, 0.7272], ["O", 0.3276, 0.9258, 0.7793], ["O", 0.0001, 0.845, 0.7177], ["O", 0.4905, 0.4201, 0.9004], ["Hf", 0.1857, 0.0067, 0.6933], ["O", 0.552, 0.7975, 0.7839], ["O", 0.8695, 0.0931, 0.789], ["Sc", 0.338, 0.0198, 0.9359], ["Hf", 0.0685, 0.9805, 0.8839], ["O", 0.9226, 0.3931, 0.7948], ["O", 0.1727, 0.3256, 0.9637], ["O", 0.3702, 0.8924, 0.9045], ["Hf", 0.41, 0.5215, 0.8746], ["O", 0.6661, 0.8328, 0.6663], ["O", 0.1682, 0.1672, 0.7177], ["Hf", 0.7146, 0.9618, 0.7576], ["O", 0.2528, 0.4255, 0.9074], ["O", 0.2873, 0.6596, 0.7972], ["O", 0.496, 0.5236, 0.7766], ["O", 0.5008, 0.4664, 0.9597], ["O", 0.1715, 0.8599, 0.663], ["O", 0.162, 0.8359, 0.9596], ["O", 0.0849, 0.3755, 0.714], ["O", 0.2706, 0.589, 0.857], ["Sc", 0.3204, 0.3109, 0.933], ["Hf", 0.2704, 0.5018, 0.6911], ["O", 0.3853, 0.4571, 0.7205], ["O", 0.831, 0.3754, 0.7248], ["Sc", 0.3153, 0.1964, 0.8238], ["O", 0.0227, 0.5759, 0.8452], ["Hf", 0.9507, 0.5996, 0.8044], ["O", 0.3046, 0.3796, 0.8355], ["O", 0.3427, 0.8922, 0.8463], ["O", 0.1146, 0.0437, 0.8411], ["Hf", 0.9721, 0.9749, 0.8027], ["Sc", 0.853, 0.5033, 0.6922], ["O", 0.529, 0.1919, 0.9126], ["Sc", 0.4862, 0.8251, 0.9329], ["Hf", 0.3886, 0.6174, 0.7608], ["O", 0.8165, 0.8624, 0.8346], ["Hf", 0.1124, 0.4387, 0.9357], ["O", 0.2934, 0.97, 0.7253], ["O", 0.8535, 0.1741, 0.6642], ["O", 0.9742, 0.0112, 0.9599], ["O", 0.8368, 0.184, 0.9651], ["Hf", 0.9186, 0.3956, 0.8774], ["O", 0.3236, 0.6513, 0.9595], ["O", 0.464, 0.4985, 0.6631], ["Hf", 0.3029, 0.2855, 0.7555], ["O", 0.154, 0.1353, 0.7834], ["O", 0.6123, 0.0763, 0.7858], ["O", 0.0059, 0.5126, 0.9632], ["O", 0.6698, 0.3258, 0.9653], ["Sc", 0.1279, 0.8337, 0.7548], ["O", 0.0045, 0.5117, 0.6639], ["O", 0.8202, 0.486, 0.9048], ["O", 0.7307, 0.2506, 0.8591], ["O", 0.8522, 0.0112, 0.7199], ["O", 0.6135, 0.7733, 0.7243], ["O", 0.3426, 0.1804, 0.6651], ["Hf", 0.6368, 0.4027, 0.928], ["O", 0.5621, 0.6638, 0.8432], ["O", 0.3365, 0.1701, 0.9642], ["O", 0.4794, 0.9827, 0.9622], ["O", 0.8762, 0.9539, 0.8952], ["O", 0.5724, 0.9994, 0.7288], ["Sc", 0.2085, 0.7342, 0.874], ["O", 0.3486, 0.6792, 0.6625], ["Hf", 0.6615, 0.6735, 0.8032], ["Sc", 0.9918, 0.6649, 0.9325], ["O", 0.1619, 0.3304, 0.6616], ["O", 0.4211, 0.2225, 0.7826], ["O", 0.4433, 0.1719, 0.8501], ["O", 0.8275, 0.6421, 0.9591], ["O", 0.095, 0.5725, 0.9057], ["Hf", 0.5236, 0.3963, 0.6948], ["O", 0.0091, 0.0151, 0.6655], ["O", 0.6199, 0.9763, 0.8421], ["O", 0.7015, 0.5669, 0.7109], ["O", 0.226, 0.1139, 0.9096], ["O", 0.3304, 0.6801, 0.7203], ["Hf", 0.8357, 0.0528, 0.934], ["O", 0.9922, 0.303, 0.8437], ["O", 0.5215, 0.7152, 0.8976], ["O", 0.8404, 0.6905, 0.664], ["Hf", 0.9948, 0.1759, 0.6945], ["Sc", 0.7946, 0.1938, 0.8178], ["Hf", 0.4366, 0.8764, 0.8094], ["O", 0.0393, 0.624, 0.7593], ["Hf", 0.5245, 0.0793, 0.8745], ["O", 0.6652, 0.3672, 0.6654], ["Sc", 0.9923, 0.421, 0.7509], ["Hf", 0.1719, 0.4544, 0.8219], ["O", 0.6715, 0.8691, 0.9597], ["Hf", 0.6819, 0.862, 0.8693], ["Hf", 0.4721, 0.0974, 0.7543]]}, "structure_after_r2scan": {"lattice_angstrom": [[9.228, 5.328, 0.0], [-9.228, 5.328, 0.0], [0.0, 0.0, 43.744]], "sites_fractional": [["Si", 0.003, 0.5031, 0.6271], ["Si", 0.1679, 0.8367, 0.6264], ["Si", 0.001, 0.0013, 0.6267], ["Si", 0.164, 0.3313, 0.6242], ["Si", 0.3352, 0.6708, 0.625], ["Si", 0.3359, 0.1685, 0.6274], ["Si", 0.4932, 0.5008, 0.6261], ["Si", 0.6673, 0.834, 0.6277], ["Si", 0.5006, 0.9992, 0.6279], ["Si", 0.6668, 0.3391, 0.6274], ["Si", 0.835, 0.6714, 0.6267], ["Si", 0.8353, 0.169, 0.6275], ["C", 0.1681, 0.6699, 0.6123], ["C", 0.3362, 0.0027, 0.6126], ["C", 0.1679, 0.166, 0.6121], ["C", 0.33, 0.501, 0.6112], ["C", 0.5032, 0.8355, 0.6121], ["C", 0.4996, 0.3361, 0.6127], ["C", 0.6648, 0.6668, 0.6132], ["C", 0.8335, 0.0005, 0.6131], ["C", 0.6671, 0.1701, 0.6143], ["C", 0.8347, 0.5032, 0.613], ["C", 0.0005, 0.8359, 0.612], ["C", 0.9991, 0.3348, 0.6118], ["Si", 0.1667, 0.6671, 0.569], ["Si", 0.3341, 0.0006, 0.5693], ["Si", 0.1668, 0.1658, 0.5689], ["Si", 0.3326, 0.5002, 0.5684], ["Si", 0.5009, 0.8339, 0.569], ["Si", 0.4999, 0.3335, 0.5692], ["Si", 0.6662, 0.6666, 0.5693], ["Si", 0.8332, 0.9997, 0.5694], ["Si", 0.6667, 0.1674, 0.5699], ["Si", 0.8335, 0.5004, 0.5694], ["Si", 0.0, 0.8339, 0.569], ["Si", 0.9994, 0.3336, 0.5689], ["C", 0.1667, 0.5, 0.5546], ["C", 0.3333, 0.8333, 0.5546], ["C", 0.1667, 1.0, 0.5546], ["C", 0.3333, 0.3333, 0.5546], ["C", 0.5, 0.6667, 0.5546], ["C", 0.5, 0.1667, 0.5546], ["C", 0.6667, 0.5, 0.5546], ["C", 0.8333, 0.8333, 0.5546], ["C", 0.6667, 1.0, 0.5546], ["C", 0.8333, 0.3333, 0.5546], ["C", 0.0, 0.6667, 0.5546], ["C", 0.0, 0.1667, 0.5546], ["Si", 0.1667, 0.5, 0.5113], ["Si", 0.3333, 0.8333, 0.5113], ["Si", 0.1667, 1.0, 0.5113], ["Si", 0.3333, 0.3333, 0.5113], ["Si", 0.5, 0.6667, 0.5113], ["Si", 0.5, 0.1667, 0.5113], ["Si", 0.6667, 0.5, 0.5113], ["Si", 0.8333, 0.8333, 0.5113], ["Si", 0.6667, 1.0, 0.5113], ["Si", 0.8333, 0.3333, 0.5113], ["Si", 0.0, 0.6667, 0.5113], ["Si", 0.0, 0.1667, 0.5113], ["C", 0.1667, 0.6667, 0.4969], ["C", 0.3333, 0.0, 0.4969], ["C", 0.1667, 0.1667, 0.4969], ["C", 0.3333, 0.5, 0.4969], ["C", 0.5, 0.8333, 0.4969], ["C", 0.5, 0.3333, 0.4969], ["C", 0.6667, 0.6667, 0.4969], ["C", 0.8333, 0.0, 0.4969], ["C", 0.6667, 0.1667, 0.4969], ["C", 0.8333, 0.5, 0.4969], ["C", 0.0, 0.8333, 0.4969], ["C", 0.0, 0.3333, 0.4969], ["Si", 0.1667, 0.6667, 0.4538], ["Si", 0.3333, 0.0, 0.4538], ["Si", 0.1667, 0.1667, 0.4538], ["Si", 0.3333, 0.5, 0.4538], ["Si", 0.5, 0.8333, 0.4538], ["Si", 0.5, 0.3333, 0.4538], ["Si", 0.6667, 0.6667, 0.4538], ["Si", 0.8333, 0.0, 0.4538], ["Si", 0.6667, 0.1667, 0.4538], ["Si", 0.8333, 0.5, 0.4538], ["Si", 0.0, 0.8333, 0.4538], ["Si", 0.0, 0.3333, 0.4538], ["C", 1.0, 0.5, 0.4395], ["C", 0.1667, 0.8333, 0.4395], ["C", 0.0, 0.0, 0.4395], ["C", 0.1667, 0.3333, 0.4395], ["C", 0.3333, 0.6667, 0.4395], ["C", 0.3333, 0.1667, 0.4395], ["C", 0.5, 0.5, 0.4395], ["C", 0.6667, 0.8333, 0.4395], ["C", 0.5, 1.0, 0.4395], ["C", 0.6667, 0.3333, 0.4395], ["C", 0.8333, 0.6667, 0.4395], ["C", 0.8333, 0.1667, 0.4395], ["Si", 1.0, 0.5, 0.3962], ["Si", 0.1667, 0.8333, 0.3962], ["Si", 0.0, 0.0, 0.3962], ["Si", 0.1667, 0.3333, 0.3962], ["Si", 0.3333, 0.6667, 0.3962], ["Si", 0.3333, 0.1667, 0.3962], ["Si", 0.5, 0.5, 0.3962], ["Si", 0.6667, 0.8333, 0.3962], ["Si", 0.5, 1.0, 0.3962], ["Si", 0.6667, 0.3333, 0.3962], ["Si", 0.8333, 0.6667, 0.3962], ["Si", 0.8333, 0.1667, 0.3962], ["C", 0.1667, 0.6667, 0.3818], ["C", 0.3333, 0.0, 0.3818], ["C", 0.1667, 0.1667, 0.3818], ["C", 0.3333, 0.5, 0.3818], ["C", 0.5, 0.8333, 0.3818], ["C", 0.5, 0.3333, 0.3818], ["C", 0.6667, 0.6667, 0.3818], ["C", 0.8333, 0.0, 0.3818], ["C", 0.6667, 0.1667, 0.3818], ["C", 0.8333, 0.5, 0.3818], ["C", 0.0, 0.8333, 0.3818], ["C", 0.0, 0.3333, 0.3818], ["H", 0.1667, 0.6667, 0.3574], ["H", 0.3333, 0.0, 0.3574], ["H", 0.1667, 0.1667, 0.3574], ["H", 0.3333, 0.5, 0.3574], ["H", 0.5, 0.8333, 0.3574], ["H", 0.5, 0.3333, 0.3574], ["H", 0.6667, 0.6667, 0.3574], ["H", 0.8333, 0.0, 0.3574], ["H", 0.6667, 0.1667, 0.3574], ["H", 0.8333, 0.5, 0.3574], ["H", 0.0, 0.8333, 0.3574], ["H", 0.0, 0.3333, 0.3574], ["Si", 0.9995, 0.5004, 0.0016], ["Si", 0.1636, 0.8308, 0.9986], ["Si", 0.9945, 0.9986, 0.9976], ["Si", 0.168, 0.3297, 0.0024], ["Si", 0.3319, 0.6618, 0.9987], ["Si", 0.3341, 0.1642, 0.0016], ["Si", 0.4994, 0.4908, 0.9973], ["Si", 0.6661, 0.8366, 0.9988], ["Si", 0.4959, 0.9947, 0.9996], ["Si", 0.6665, 0.3293, 0.0016], ["Si", 0.8317, 0.662, 0.9975], ["Si", 0.8359, 0.1699, 0.0011], ["C", 0.1675, 0.6668, 0.0139], ["C", 0.3307, 0.9959, 0.0142], ["C", 0.1641, 0.1613, 0.0143], ["C", 0.3358, 0.4976, 0.0137], ["C", 0.4981, 0.8296, 0.0137], ["C", 0.5003, 0.3306, 0.0152], ["C", 0.665, 0.6652, 0.011], ["C", 0.832, 1.0, 0.0143], ["C", 0.6649, 0.1616, 0.0143], ["C", 0.8326, 0.4989, 0.0148], ["C", 0.997, 0.8318, 0.0123], ["C", 0.0022, 0.3347, 0.0152], ["Si", 0.1672, 0.6672, 0.0572], ["Si", 0.3326, 0.9988, 0.0574], ["Si", 0.1656, 0.1648, 0.0575], ["Si", 0.3346, 0.5001, 0.0571], ["Si", 0.4996, 0.8325, 0.0571], ["Si", 0.5, 0.3333, 0.0577], ["Si", 0.6661, 0.6662, 0.0562], ["Si", 0.8329, 0.9996, 0.0573], ["Si", 0.6659, 0.1651, 0.0575], ["Si", 0.8333, 0.5004, 0.0576], ["Si", 0.9993, 0.8331, 0.0564], ["Si", 0.0004, 0.3337, 0.0581], ["C", 0.1667, 0.5, 0.0718], ["C", 0.3333, 0.8333, 0.0718], ["C", 0.1667, 1.0, 0.0718], ["C", 0.3333, 0.3333, 0.0718], ["C", 0.5, 0.6667, 0.0718], ["C", 0.5, 0.1667, 0.0718], ["C", 0.6667, 0.5, 0.0718], ["C", 0.8333, 0.8333, 0.0718], ["C", 0.6667, 1.0, 0.0718], ["C", 0.8333, 0.3333, 0.0718], ["C", 0.0, 0.6667, 0.0718], ["C", 0.0, 0.1667, 0.0718], ["Si", 0.1667, 0.5, 0.1151], ["Si", 0.3333, 0.8333, 0.1151], ["Si", 0.1667, 1.0, 0.1151], ["Si", 0.3333, 0.3333, 0.1151], ["Si", 0.5, 0.6667, 0.1151], ["Si", 0.5, 0.1667, 0.1151], ["Si", 0.6667, 0.5, 0.1151], ["Si", 0.8333, 0.8333, 0.1151], ["Si", 0.6667, 1.0, 0.1151], ["Si", 0.8333, 0.3333, 0.1151], ["Si", 0.0, 0.6667, 0.1151], ["Si", 0.0, 0.1667, 0.1151], ["C", 0.1667, 0.6667, 0.1295], ["C", 0.3333, 0.0, 0.1295], ["C", 0.1667, 0.1667, 0.1295], ["C", 0.3333, 0.5, 0.1295], ["C", 0.5, 0.8333, 0.1295], ["C", 0.5, 0.3333, 0.1295], ["C", 0.6667, 0.6667, 0.1295], ["C", 0.8333, 0.0, 0.1295], ["C", 0.6667, 0.1667, 0.1295], ["C", 0.8333, 0.5, 0.1295], ["C", 0.0, 0.8333, 0.1295], ["C", 0.0, 0.3333, 0.1295], ["Si", 0.1667, 0.6667, 0.1727], ["Si", 0.3333, 0.0, 0.1727], ["Si", 0.1667, 0.1667, 0.1727], ["Si", 0.3333, 0.5, 0.1727], ["Si", 0.5, 0.8333, 0.1727], ["Si", 0.5, 0.3333, 0.1727], ["Si", 0.6667, 0.6667, 0.1727], ["Si", 0.8333, 0.0, 0.1727], ["Si", 0.6667, 0.1667, 0.1727], ["Si", 0.8333, 0.5, 0.1727], ["Si", 0.0, 0.8333, 0.1727], ["Si", 0.0, 0.3333, 0.1727], ["C", 1.0, 0.5, 0.1869], ["C", 0.1667, 0.8333, 0.1869], ["C", 0.0, 0.0, 0.1869], ["C", 0.1667, 0.3333, 0.1869], ["C", 0.3333, 0.6667, 0.1869], ["C", 0.3333, 0.1667, 0.1869], ["C", 0.5, 0.5, 0.1869], ["C", 0.6667, 0.8333, 0.1869], ["C", 0.5, 1.0, 0.1869], ["C", 0.6667, 0.3333, 0.1869], ["C", 0.8333, 0.6667, 0.1869], ["C", 0.8333, 0.1667, 0.1869], ["Si", 1.0, 0.5, 0.2302], ["Si", 0.1667, 0.8333, 0.2302], ["Si", 0.0, 0.0, 0.2302], ["Si", 0.1667, 0.3333, 0.2302], ["Si", 0.3333, 0.6667, 0.2302], ["Si", 0.3333, 0.1667, 0.2302], ["Si", 0.5, 0.5, 0.2302], ["Si", 0.6667, 0.8333, 0.2302], ["Si", 0.5, 1.0, 0.2302], ["Si", 0.6667, 0.3333, 0.2302], ["Si", 0.8333, 0.6667, 0.2302], ["Si", 0.8333, 0.1667, 0.2302], ["C", 0.1667, 0.6667, 0.2447], ["C", 0.3333, 0.0, 0.2447], ["C", 0.1667, 0.1667, 0.2447], ["C", 0.3333, 0.5, 0.2447], ["C", 0.5, 0.8333, 0.2447], ["C", 0.5, 0.3333, 0.2447], ["C", 0.6667, 0.6667, 0.2447], ["C", 0.8333, 0.0, 0.2447], ["C", 0.6667, 0.1667, 0.2447], ["C", 0.8333, 0.5, 0.2447], ["C", 0.0, 0.8333, 0.2447], ["C", 0.0, 0.3333, 0.2447], ["H", 0.1667, 0.6667, 0.2691], ["H", 0.3333, 0.0, 0.2691], ["H", 0.1667, 0.1667, 0.2691], ["H", 0.3333, 0.5, 0.2691], ["H", 0.5, 0.8333, 0.2691], ["H", 0.5, 0.3333, 0.2691], ["H", 0.6667, 0.6667, 0.2691], ["H", 0.8333, 0.0, 0.2691], ["H", 0.6667, 0.1667, 0.2691], ["H", 0.8333, 0.5, 0.2691], ["H", 0.0, 0.8333, 0.2691], ["H", 0.0, 0.3333, 0.2691], ["O", 0.0263, 0.8016, 0.7951], ["Hf", 0.5048, 0.84, 0.6949], ["O", 0.7984, 0.8155, 0.7731], ["O", 0.063, 0.7881, 0.8943], ["O", 0.6529, 0.9769, 0.9043], ["O", 0.7483, 0.5423, 0.8089], ["O", 0.2043, 0.3999, 0.7725], ["Hf", 0.7928, 0.7782, 0.7015], ["O", 0.5, 0.9795, 0.6648], ["O", 0.9279, 0.2473, 0.9078], ["O", 0.458, 0.2426, 0.7276], ["O", 0.3233, 0.9093, 0.779], ["O", 0.9969, 0.8332, 0.7176], ["O", 0.4756, 0.4003, 0.9009], ["Hf", 0.1837, 0.9971, 0.693], ["O", 0.5476, 0.7816, 0.7836], ["O", 0.8639, 0.0756, 0.7896], ["Sc", 0.3279, 0.0058, 0.9358], ["Hf", 0.0615, 0.9647, 0.8843], ["O", 0.9032, 0.3751, 0.7935], ["O", 0.1712, 0.3242, 0.9646], ["O", 0.3603, 0.8751, 0.9048], ["Hf", 0.3972, 0.5047, 0.876], ["O", 0.6657, 0.8281, 0.6664], ["O", 0.1649, 0.1556, 0.7178], ["Hf", 0.7115, 0.9472, 0.7575], ["O", 0.2357, 0.4077, 0.9087], ["O", 0.2868, 0.6415, 0.7981], ["O", 0.4902, 0.507, 0.7775], ["O", 0.4939, 0.4585, 0.9601], ["O", 0.1689, 0.8502, 0.6632], ["O", 0.1588, 0.8285, 0.9603], ["O", 0.0821, 0.3646, 0.7144], ["O", 0.2572, 0.5672, 0.8575], ["Sc", 0.3121, 0.3029, 0.9344], ["Hf", 0.2667, 0.4934, 0.6911], ["O", 0.3795, 0.4453, 0.721], ["O", 0.8263, 0.3717, 0.7239], ["Sc", 0.3093, 0.1774, 0.8239], ["O", 0.0093, 0.5649, 0.8455], ["Hf", 0.9427, 0.5831, 0.804], ["O", 0.3002, 0.3608, 0.8366], ["O", 0.3349, 0.8677, 0.8464], ["O", 0.1067, 0.028, 0.8414], ["Hf", 0.9667, 0.9576, 0.8029], ["Sc", 0.8523, 0.5008, 0.6912], ["O", 0.523, 0.1714, 0.9122], ["Sc", 0.4781, 0.8123, 0.9335], ["Hf", 0.3856, 0.6013, 0.7604], ["O", 0.8099, 0.8446, 0.835], ["Hf", 0.0749, 0.398, 0.9355], ["O", 0.2902, 0.9604, 0.7254], ["O", 0.8512, 0.1681, 0.6645], ["O", 0.9725, 0.0046, 0.9603], ["O", 0.8581, 0.1907, 0.9637], ["Hf", 0.9077, 0.3814, 0.8758], ["O", 0.3319, 0.6559, 0.9612], ["O", 0.4623, 0.4918, 0.6637], ["Hf", 0.2979, 0.2692, 0.7554], ["O", 0.149, 0.1182, 0.7835], ["O", 0.607, 0.0612, 0.786], ["O", 0.005, 0.5054, 0.9637], ["O", 0.672, 0.326, 0.9649], ["Sc", 0.1246, 0.8188, 0.7545], ["O", 0.0065, 0.5067, 0.6643], ["O", 0.8097, 0.4688, 0.9045], ["O", 0.721, 0.2304, 0.8583], ["O", 0.8511, 0.003, 0.7203], ["O", 0.6112, 0.7624, 0.7242], ["O", 0.3409, 0.1731, 0.6655], ["Hf", 0.6242, 0.378, 0.9263], ["O", 0.5544, 0.644, 0.8442], ["O", 0.3362, 0.1624, 0.9641], ["O", 0.4758, 0.9775, 0.9622], ["O", 0.8677, 0.9326, 0.8963], ["O", 0.5702, 0.9872, 0.7291], ["Sc", 0.1976, 0.7134, 0.8746], ["O", 0.3465, 0.6726, 0.6629], ["Hf", 0.6549, 0.6582, 0.8037], ["Sc", 0.9876, 0.6527, 0.9335], ["O", 0.1598, 0.3229, 0.6619], ["O", 0.4152, 0.2048, 0.7829], ["O", 0.4319, 0.1463, 0.8504], ["O", 0.8351, 0.6476, 0.96], ["O", 0.0812, 0.5482, 0.9062], ["Hf", 0.5206, 0.3867, 0.6949], ["O", 0.008, 0.008, 0.6655], ["O", 0.6103, 0.9544, 0.8424], ["O", 0.6983, 0.5587, 0.7111], ["O", 0.2154, 0.0991, 0.9103], ["O", 0.3293, 0.6704, 0.7206], ["Hf", 0.827, 0.0339, 0.934], ["O", 0.9867, 0.2935, 0.842], ["O", 0.513, 0.6975, 0.8986], ["O", 0.8392, 0.6834, 0.6641], ["Hf", 0.9923, 0.1662, 0.6939], ["Sc", 0.7872, 0.1793, 0.817], ["Hf", 0.4306, 0.8588, 0.8091], ["O", 0.0411, 0.6102, 0.7597], ["Hf", 0.5165, 0.0546, 0.8743], ["O", 0.6637, 0.3618, 0.6655], ["Sc", 0.9824, 0.4059, 0.7503], ["Hf", 0.1736, 0.4355, 0.8214], ["O", 0.6684, 0.8665, 0.9606], ["Hf", 0.6738, 0.8417, 0.8696], ["Hf", 0.4683, 0.0834, 0.7541]]}, "definitions": "The barrier for holes is the channel's valence edge less the insulator's, and that for electrons is the insulator's conduction edge less the channel's. By our own rule, the glass's valence edge passes over one filled level for every 20 anions, which in oxides usually puts it 0.2 to 0.7 eV under the highest, and with nitrogen can put it further. Its conduction edge passes over up to as many empty levels that are spread over fewer than ten atoms.", "run_times": ["r²SCAN and HSE06 on the channel's crystal (8 atoms): 8 s on 16 vCPUs (Intel Xeon).", "melt, quench and vibrations of the glass with PET-MAD, 6 runs (97 atoms): 1,925 to 2,149 s each on 4 vCPUs (AMD EPYC).", "r²SCAN relaxation of the glass in the DFT code, 6 runs (97 atoms): 108 to 354 s each on 16 vCPUs (AMD EPYC, Intel Xeon).", "levels of the glass in the DFT code, once with HSE06 and twice with dielectric-dependent PBE0, 6 runs (97 atoms): 325 to 1,279 s each on 16 vCPUs (AMD EPYC, Intel Xeon).", "melt and quench of the insulator on the channel with PET-MAD, 10 runs (274 atoms): 1,068 to 1,601 s each on 16 vCPUs (AMD EPYC).", "r²SCAN relaxation of the stack in the DFT code, 10 runs (370 atoms): 255 to 606 s each on 16 vCPUs (Intel Xeon)."]}